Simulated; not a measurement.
{"step": "TaI5* + H* → TaI4* + HI*", "covered_by": "H*, 21 in the cell, or 13.8 a nm²", "face": "TaSi₂(10-12)", "about": "Part of a network of reactions for the thermal atomic layer deposition of TaSi2 on itself. The slab was cut from the crystal at rev-vdW-DF2's lattice (a = 4.800, c = 6.586 Å), and is 7.6 Å thick, with its lowest 52% of atoms held and Si outermost. In rev-vdW-DF2 it had the lowest surface energy of 24 endings of 6 low-index faces that aren't polar, each in its smallest cell, at chemical potentials midway between those of the film's equilibria with its two neighbouring solids. In rev-vdW-DF2's tests of this slab with Cl, CO and an adatom, a finer k-mesh than the energies' moved an energy of adsorption by up to 0.009 eV (0.6%), a wider cell (where the site was the same) by 0.01 eV (0.7%), and more held layers by 0.06 eV (3.8%), where the percentages are of those energies' mean size.", "method": "Plane-wave PAW DFT in our DFT code. rev-vdW-DF2 made the structures and vibrations, from starts that learned potentials proposed, and r²SCAN+rVV10, optB88-vdW and RPBE are single points on those structures. optB88-vdW is close kin to rev-vdW-DF2, so their agreement shows little. RPBE has no dispersion, so it binds large fragments too weakly, to the slab and to each other. A star marks what is adsorbed. Energies are electronic, with no zero-point energy unless they say so. PET-MAD ran with D3 dispersion. The slab is Ta27Si60, with its lowest 45 atoms held, in a cell of 1.53 nm² by 27.5 Å, with a dipole correction. Its k-mesh is 2×2 shifted for structures and 3×3 shifted for energies, which are extrapolated from a Gaussian smearing of 0.2 eV. Each energy had a search for lower electronic states. rev-vdW-DF2's also tested for a magnet, and the other methods have spin only where it found one. In a bond or a structure the slab's atoms are marked (s) and the layer's (l), and z is from the slab's highest atom under the layer alone. Atoms count as bonded within 1.22 times the sum of their covalent radii plus 0.1 Å, and hollows of different stacking aren't told apart. Wavenumbers are with the slab held still, so by the reduced mass the stretch of a bond to one of its atoms is too low, by up to about half where that atom is much the lighter. The layer is held still too, so the stretch of a heavy atom's bond to one of its light atoms can be several times too low. The layer's copies are spectators, and whatever the equation names is added to them. Every structure has that same count, which stay whole on the slab but are arranged anew, and its energy is taken against the layer alone, as its own search arranged it, which needn't be the lowest way. What is added can squeeze the spectators into the rest of a small cell, which can cost more than on a wide face at this coverage. Only a metal atom that is added, bare or in a complex, may bond to spectators, and not if one of its ligands is their like. Any other bond to one counts as another species, and so as another step. Whether such a layer would form, or last at a process's temperature, isn't tested here. Each reactant and product is at its lowest found, in a cell of its own with the whole layer. But TaI5* was sought by landing the free molecule, so a lower form may lie behind a barrier. A path may pass through such a form, and the values still count from the given one.", "the_layer_alone_in_rev-vdW-DF2": {"copies_by_their_bonds": {"H to 1 Si and 1 Ta": 13, "H to 1 Si": 7, "H to 2 Ta": 1}}, "search": "The learned potential PET-MAD began 18 scans and 40 guesses with the bonds half made, tried tops in 32 further arrangements of the spectators, and refined the lowest. DFT tried 2 of its lowest paths, and a lower one may exist. Moves between sites, of the spectators too, are taken to be faster than the step.", "known_errors": ["Against 15 barriers of small molecules on Ru, Rh, Ir and NiAl, derived from measurements (three are those of functionals that match molecular beams, one of them RPBE), the mean absolute error was 0.41 eV (46% of the mean size) in rev-vdW-DF2, 0.50 (55%) in r²SCAN+rVV10, 0.35 (39%) in optB88-vdW and 0.16 (18%) in RPBE. On average rev-vdW-DF2 put the 7 from the gas 0.56 eV (77%) too low, the 5 splittings on the surface 0.29 eV (31%) too low and the 3 recombinations 0.28 eV (22%) too high. In rev-vdW-DF2, 29 differences between them of over 0.2 eV (0.87 on average) were 58% off, and 86% had the right sign. So rev-vdW-DF2 missed our pass mark (0.2 eV and 25%, with differences under 50% off and 85% right in sign). RPBE met it. Trends between faces are barely tested. No measured case had a halogen, a precursor or a large ligand, or was on Mo or a silicide.", "In all 26 whole reactions that were checked against tabulated enthalpies (of metal halides, carbonyls and RuO₄), all four methods put the way from the gaseous precursor to the film too far uphill, by a mean 1.6 to 1.9 eV a molecule (47% to 57% of the mean size). Their spread doesn't show this error, and how it's shared among the steps is unknown.", "That check is of clean faces. Among spectators only two values were checked, water's binding among O on Ru and CO's barrier to burning among O on Rh (with 0.44 of a layer, against the measured 0.5), and the mean absolute error was 0.18 eV (20% of the mean size) in rev-vdW-DF2, 0.33 (37%) in r²SCAN+rVV10, 0.18 (21%) in optB88-vdW and 0.27 (30%) in RPBE. These are too few for a pass.", "A lower arrangement may exist. A fragment that is no step's reactant has seldom had such a start.", "Of 161 random states and tops on covered faces, a search twice as long from another seed found one lower by over 0.1 eV for 29 (18%), by 1.12 eV at most, and only a higher one for 25. It found one for 1 of the 2 that had none.", "In 14 random cases with no spin in the narrower cells, VASP's r²SCAN+rVV10 gave the saddles' heights over their two ends within 0.008 eV of this program's on average (1.0% of their mean size), and 0.04 eV at worst."], "outcome": "On the lowest proposed path DFT couldn't converge this step's saddle, so the barrier is only an estimate, which may be too high or too low. The top is no stationary point: DFT relaxed it with its reacting coordinates held where PET-MAD's path was highest, and with springs on any other bond within the adsorbate that was about to part. ", "in_rev-vdW-DF2": {"apart": {"TaI5*": "no bond to the slab; Ta to a spectator's H", "H*": "H to 1 Si and 1 Ta"}, "at_the_top": {"bonds_to_the_slab_Å": {"Ta1–Si(s)": [2.76], "H7–Si(s)": [1.65]}, "own_bonds_Å": {"Ta1–I2": 2.62, "Ta1–I4": 2.65, "Ta1–I5": 2.68, "Ta1–I6": 2.67, "I3–H7": 2.01}, "bader_charge_e": -0.42, "bader_charges_e": {"Ta1": 1.57, "I2": -0.33, "I3": -0.35, "I4": -0.32, "I5": -0.34, "I6": -0.33, "H7": -0.33}, "work_function_eV": {"the_layer_alone": 4.7, "with_it": 4.98}, "wavenumbers_cm-1": "31i 16 19 26 28 42 46 48 55 63 70 77 85 89 153 177 196 205 604 663 956", "to_the_nearest_spectators_Å": ["H7–H(l) 2.41", "H7–H(l) 2.43", "I5–H(l) 2.82"]}}, "notes": ["TaI5* is bound differently on the clean face (Ta to 5 Si and 2 Ta; I to 1 Si (×2); I to 1 Ta (×2)), so the two faces' values are of unlike states.", "The clean face's top is no saddle."], "doubts": ["Some of these results are doubtful; see the notes after them."], "notes_on_the_results": {"doubts": ["In rev-vdW-DF2 1 of 5 starts of TaI5* on the clean face didn't stay as they were. The lowest of those became TaI4* + I*, 0.22 eV above the given state, which may be short-lived.", "H*, with the layer, moves an atom of the slab by about 0.98 Å, so it doesn't simply lie on the face as that was cut.", "The top, with the layer, moves an atom of the slab by about 0.82 Å, so it doesn't simply lie on the face as that was cut."]}, "run_times": ["a search for a fragment's layers with the learned potential PET-MAD (123 atoms): 3,215 s on 16 vCPUs (AMD EPYC).", "anneals by molecular dynamics, and relaxations with a learned potential, and not DFT (108 atoms): 115 s on one shared H100.", "relaxations with a learned potential, and not DFT (108 atoms): 1 s on one shared H100.", "rev-vdW-DF2 relaxation of a slab in our DFT code, 5 runs (108 atoms): 78 to 565 s each on 16 vCPUs (AMD EPYC, Intel Xeon).", "rev-vdW-DF2 single point on a slab in our DFT code, with a search for lower electronic states, 4 runs (108 to 115 atoms): 32 to 463 s each on 16 vCPUs (AMD EPYC, Intel Xeon).", "a search for a fragment's poses with the learned potential PET-MAD (93 atoms): 1,154 s on 16 vCPUs (AMD EPYC).", "a search for a step's saddles with the learned potential PET-MAD, 2 runs (94 to 115 atoms): 2,891 to 3,804 s each on 16 vCPUs (AMD EPYC, Intel Xeon).", "a search for a fragment's poses among spectators with the learned potential PET-MAD (114 atoms): 1,543 s on 16 vCPUs (AMD EPYC).", "rev-vdW-DF2 search for a saddle and its ends in our DFT code, with the learned potential PET-MAD choosing the steps (115 atoms): 3,237 s on 16 vCPUs (AMD EPYC).", "r²SCAN+rVV10 single point on a slab in our DFT code, with a search for lower electronic states, 2 runs (108 to 115 atoms): 228 to 546 s each on 16 vCPUs (AMD EPYC, Intel Xeon).", "optB88-vdW single point on a slab in our DFT code, with a search for lower electronic states, 2 runs (108 to 115 atoms): 122 to 219 s each on 16 vCPUs (Intel Xeon).", "RPBE single point on a slab in our DFT code, with a search for lower electronic states, 2 runs (108 to 115 atoms): 64 to 108 s each on 16 vCPUs (AMD EPYC, Intel Xeon).", "rev-vdW-DF2 force constants of an adsorbate by finite differences in our DFT code, 2 runs (115 atoms): 495 to 785 s each on 16 vCPUs (Intel Xeon)."]}